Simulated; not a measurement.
{"formula": "TiMn6Al5", "space_group": "Immm", "property": "magnetocrystalline anisotropy and orbital moments", "method": {"name": "r²SCAN with spin–orbit coupling, in the projected form, by second variation, summed by tetrahedra, without the spins' canting", "program": "dft", "known_error": "On 20 ferromagnetic metals in our tests, given their measured structures and orders, it had the measured easy direction for 16 and the anisotropy constant within a factor of two for 10, but another order can reverse its sign. r²SCAN has no unique form for spins that can tilt. On 60 random magnets with small cells, in the DFT code but with smearing, older PAW data and coarser k-meshes, the spin–orbit part in its multicollinear form, which we trust less, differed from the projected form's by a median of 21%, and had the other sign for 6."}, "notes": ["The anisotropy field is 2K/M, the magnetic hardness is √(K/μ₀M²), and the bound on the energy product is for a coercivity as large as that field.", "The anisotropy is for 0 K, and includes the dipolar energy. We haven't tested the orbital moments against measurements.", "An element's sites are numbered as they come in the structure.", "The remaining notes are on the crystal's structure and ground state.", "r²SCAN can give a metal moments that are too large, or that the real one lacks, and can choose the wrong order.", "r²SCAN's large moments on Mn made several metals' volumes over 5% too large in our tests."], "structure": {"cell": {"a": 4.315, "b": 6.124, "c": 12.936}, "sites": [["Ti", "2a", 0, 0, 0], ["Mn", "4h", 0, 0.2464, 0.5], ["Mn", "8l", 0, 0.2511, 0.1676], ["Al", "2d", 0.5, 0, 0.5], ["Al", "4i", 0, 0, 0.3328], ["Al", "4j", 0.5, 0, 0.1623]], "relaxed_in": "r²SCAN", "starting_structure": "a calculated one from the Alexandria database"}, "values": {"anisotropy_constant_MJ_per_m3": 0.085, "anisotropy_energy_meV_per_magnetic_atom": 0.015, "easy_axis": "b", "hard_axis": "c", "direction_is_clear_of_the_k_point_error": true, "anisotropy_field_T": 0.17, "magnetic_hardness_parameter": 0.26, "bound_on_the_energy_product_kJ_per_m3": 147, "spin_magnetisation_T": 1.24, "orbital_moments_μB": {"spins along b": {"Ti": -0.014, "Mn1": 0.014, "Mn2": 0.017}, "spins along a": {"Ti": -0.015, "Mn1": 0.014, "Mn2": 0.016}}}, "ground_state": {"method": "r²SCAN", "program": "dft", "energy_above_hull_meV_per_atom": 17, "magnetic_order": "ferrimagnetic"}, "notes_on_the_results": {"notes": ["Spin–orbit coupling is added to the collinear state by second variation. In r²SCAN the spin moments within atomic spheres are Ti −1.20, Mn1 3.30, Mn2 3.37, Al1 −0.08, Al2 −0.12, Al3 −0.09 μB. The magnetic atoms are taken to be those of Mn1 and Mn2.", "The easiest direction is b. Spins along a cost 0.0151 meV per magnetic atom more, and along c, the hardest, 0.0269. The barrier between the first two is K = 0.085 MJ/m³, to within about 0.007 from the k-points and how they are summed.", "In meV per magnetic atom, the energy along a less that along b is made of +0.0158 from spin–orbit coupling in second variation with smearing, +0.0012 from removing the smearing and −0.0018 from the dipolar fields between the atoms (without a sample's shape). Half the change in each element's spin–orbit energy is Ti +0.0004, Mn +0.0148, Al +0.0004. That splits what two elements cause together equally between them, and would add up to the first part if second order were exact.", "Orbital moments are means over a site's atoms, projected on orthogonalised (Löwdin) atomic orbitals, in second variation, and positive where parallel to the atom's spin.", "The dipolar part is summed over the spin density of the run without spin–orbit coupling. It leaves out each atom's field on itself, taking an atom to be all the points that lie nearest to it. With touching spheres as the atoms, it would be −0.0016 meV per magnetic atom, in place of −0.0018.", "In its projected form, r²SCAN sees the spin density only along the direction that is being tested, so a tilt of the spins away from that direction has no exchange field. Symmetry lets the spins cant when they lie along some of these directions. The projected form leaves out the energy of that canting, which can exceed the whole anisotropy, and reverse its sign.", "The finest k-mesh has 1,944 points. The directions' energies are summed on it by tetrahedra, which have no smearing but converge more slowly with the k-mesh. The density, the spin and orbital moments and the elements' shares have a Gaussian smearing of 0.1 eV. The PAW data and the cutoff, of 528 eV, are the defaults of the DFT code."]}, "run_times": {"this_property": ["r²SCAN single point (12 atoms, 243 k-points, spin-polarised): 29 s on 4 vCPUs (Intel Xeon).", "NumPy and SciPy, dipolar sum over the spin density: 8 s on 4 vCPUs (Intel Xeon).", "r²SCAN single point with force-theorem magnetic anisotropy, continued from the converged state (12 atoms, 243 k-points, 1,944-point k-mesh for the non-self-consistent bands, spin-polarised): 4.9 min on 4 vCPUs (Intel Xeon).", "Together these used 22 vCPU-minutes."]}}